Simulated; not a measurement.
{"material": "amorphous SiO₂/largely crystalline HfO₂ with an oxide layer of 75% Ac and 25% Lu", "family": "dipole layers between amorphous silica and largely crystalline hafnia", "design": {"dopant": "Ac", "codopant": "Lu", "share": 25}, "added_cations_1e14_per_cm2": {"Ac": 5.44, "Lu": 1.81}, "method": "Learned potentials made this structure. NEP89 quenched the two films, and PET-MAD relaxed them, and then, with every mass set to 25 u, melted the middle of the stack at 5000 K, held it at 3200 K for 4.5 ps, cooled it to 1400 K in 9 ps and then to 100 K, and relaxed it. r²SCAN at 500 eV (PAW, Γ point, dipole correction) then relaxed it for up to 12 steps, towards 0.12 eV/Å. Atoms tagged 0 stayed where the potentials put them, and those tagged 2 moved as one body. The undoped stacks' and crystalline oxides' values were calculated beforehand in the DFT code, with the same PAW files. A threshold shift is the vacuum step of a blank, which is the same stack with a layer of HfO₂, less this stack's.", "check_against_measurements": "This method missed its check: for six elements, differences between mean shifts were 0.32 V off, where 0.25 was allowed and predicting no change gives 0.44. That supports a large change's direction, and not its size. The other quantities are unchecked. No measured shift was compared for Ac. No measured shift was compared for Lu.", "limits": "There is no silicon channel, gate metal or fixed charge, and the layer was put at the interface by hand. The potentials have no explicit long-range electrostatics. PET-MAD's energies favour large dipoles more than r²SCAN's do, so it probably exaggerates differences between layers. The slab's free faces can set its gap. The melt's height is fixed by an assumed volume for each oxide, which the added thickness mostly repeats.", "note": "This is one small glass. Its step scatters from glass to glass by 0.6 to 1.2 V, depending on the layer, so only the mean of many is a prediction. A state's shares are as the DFT code divides it among the atoms, and another division would give other shares.", "zero_of_the_shifts": "The blank only adds HfO₂ to HfO₂, which should shift nothing, yet its vacuum step lies 0.26 ± 0.05 V from that of the stack with no layer, for an unknown cause. So the zero of these shifts is unsure by about that much, and those from the blank were mostly more negative than the measured ones.", "threshold_shift_of_all_cells_V": {"mean": -0.499, "standard_error": 0.071, "cells": 128, "mean_from_the_stack_with_no_layer": -0.234}, "r2SCAN": {"vacuum_step_hafnia_less_silica_eV": -0.679, "slab_gap_eV": 4.143, "highest_filled_state_shares": {"O": 0.91, "Si": 0.0, "Hf": 0.02, "Ac": 0.02, "Lu": 0.04}, "lowest_empty_state_shares": {"O": 0.65, "Si": 0.06, "Hf": 0.03, "Ac": 0.24, "Lu": 0.02}, "threshold_shift_V": -0.376, "largest_force_left_eV_per_angstrom": 0.114, "dopants": {"Ac": {"effective_coordination_number": 5.32, "oxygen_bond_angstrom": 2.516, "share_of_its_oxygens_on_Si": 0.38, "share_of_its_oxygens_on_Hf": 0.62}, "Lu": {"effective_coordination_number": 5.29, "oxygen_bond_angstrom": 2.213, "share_of_its_oxygens_on_Si": 0.18, "share_of_its_oxygens_on_Hf": 0.73}}, "Si_O_Si_bridges": 43, "oxygens_on_one_Si": 10, "O_O_bonds": 0}, "structure_from_the_learned_potentials": {"cell_angstrom": [10.5, 10.5, 30.0], "elements": "O Si O O O Si Si Si Si O O Si O O Si O O Si O O O Si O O O O O Si Si Si O O O O O Si O Si O Si O O O Si Si O O O Si Si O O Si O Si O O O O O O Si O O Si O O O O O O Si Hf O O Hf O Hf O Hf O O Hf O Hf O O O O O Hf Hf Hf O O Hf O O O Hf O Hf O Hf O O O O Hf Hf Hf Hf O Hf O O O Hf O O O O O Hf O Hf O O O O Hf O O O O Hf O O O O O Hf O O Ac O Ac O O O Ac Ac O O O Ac Lu O O O Ac O O Lu", "tags": "00010110100001111010110111100011010001011100000110011110100001100101011122221121112222111111222122112222111122111222211221212211111221112122221111111111111111111111", "positions_angstrom": [[9.705, 2.914, 5.437], [5.353, 4.503, 6.848], [2.316, 9.972, 5.962], [6.104, 3.524, 10.759], [0.91, 6.389, 7.778], [2.367, 8.475, 14.349], [5.472, 8.859, 10.92], [0.956, 6.766, 6.178], [2.674, 7.446, 11.555], [6.154, 0.969, 8.043], [7.594, 1.298, 5.875], [10.492, 2.656, 8.587], [0.578, 3.699, 7.492], [6.257, 8.392, 9.585], [4.794, 2.588, 11.12], [1.781, 7.348, 10.203], [9.534, 0.278, 9.877], [9.18, 1.547, 6.214], [5.061, 10.309, 10.431], [6.654, 5.392, 6.468], [1.008, 3.903, 11.999], [10.052, 0.191, 11.432], [1.204, 1.643, 8.965], [9.188, 9.694, 12.352], [9.367, 3.084, 16.086], [5.136, 1.796, 12.446], [1.074, 9.246, 15.0], [7.882, 5.614, 7.474], [3.874, 9.891, 6.498], [2.011, 6.292, 8.963], [3.78, 9.233, 14.516], [6.525, 6.012, 10.312], [5.508, 2.968, 6.331], [3.546, 3.562, 11.569], [10.183, 0.298, 5.864], [0.75, 9.684, 6.427], [4.953, 0.424, 5.796], [7.387, 7.264, 9.694], [9.308, 1.839, 7.812], [2.3, 4.502, 11.236], [8.413, 7.638, 10.921], [10.135, 1.655, 12.147], [0.666, 5.363, 5.355], [6.073, 1.426, 6.478], [3.725, 6.947, 6.661], [9.153, 5.271, 6.629], [5.13, 4.514, 8.469], [2.095, 4.831, 9.668], [10.012, 3.247, 11.638], [10.303, 4.247, 6.171], [4.221, 5.457, 6.203], [9.946, 3.284, 9.995], [0.619, 0.15, 9.336], [8.736, 0.655, 15.104], [6.325, 4.58, 9.579], [3.804, 10.355, 8.062], [8.886, 4.012, 12.45], [2.442, 7.147, 5.725], [4.506, 8.368, 6.424], [0.769, 9.697, 8.06], [0.193, 8.203, 5.961], [8.099, 8.458, 12.333], [6.526, 8.971, 12.163], [7.91, 7.113, 8.124], [4.909, 0.551, 9.012], [2.722, 5.868, 12.059], [7.689, 4.542, 8.695], [4.352, 1.944, 9.692], [3.37, 6.848, 8.257], [1.077, 10.222, 10.879], [8.175, 7.747, 13.776], [8.164, 1.953, 15.965], [0.952, 6.617, 24.206], [0.943, 2.615, 22.638], [0.951, 5.14, 22.822], [4.45, 1.363, 24.219], [7.801, 4.063, 18.975], [2.703, 10.119, 18.903], [2.701, 5.466, 24.638], [0.817, 2.592, 20.455], [0.906, 8.802, 18.953], [4.785, 9.252, 18.902], [6.199, 4.026, 23.112], [6.202, 0.215, 24.645], [0.948, 1.36, 24.218], [7.948, 10.394, 22.824], [6.48, 6.652, 20.196], [6.156, 3.88, 20.996], [2.823, 8.984, 20.8], [2.706, 3.506, 20.914], [4.585, 7.887, 20.42], [4.584, 2.574, 20.542], [7.95, 6.616, 24.209], [4.446, 7.864, 22.631], [0.95, 10.395, 22.817], [0.971, 8.097, 16.919], [2.698, 2.657, 24.593], [7.945, 2.616, 22.633], [9.383, 1.606, 19.735], [9.881, 10.27, 19.134], [6.202, 7.906, 24.586], [7.949, 1.365, 24.217], [4.451, 10.391, 22.83], [2.7, 4.025, 23.117], [9.567, 6.726, 19.982], [3.743, 1.281, 19.346], [4.495, 3.828, 18.911], [3.192, 2.26, 15.115], [6.199, 9.278, 23.114], [9.699, 9.281, 23.103], [6.323, 0.153, 18.251], [6.101, 5.177, 18.906], [1.296, 6.379, 18.022], [4.45, 6.611, 24.214], [2.693, 7.909, 24.584], [9.692, 2.661, 24.595], [7.945, 7.866, 22.624], [0.862, 7.528, 20.524], [2.408, 6.319, 20.526], [9.701, 5.471, 24.636], [4.449, 5.14, 22.823], [9.655, 7.214, 16.443], [9.7, 7.912, 24.574], [2.664, 5.124, 18.875], [4.446, 2.612, 22.633], [2.698, 9.277, 23.109], [3.068, 4.551, 16.876], [2.818, 8.89, 17.264], [9.745, 9.146, 20.968], [6.189, 8.998, 21.074], [7.963, 8.001, 20.516], [9.701, 0.217, 24.634], [6.2, 5.465, 24.637], [9.715, 3.754, 21.039], [7.764, 1.318, 17.41], [7.92, 2.765, 20.475], [2.695, 0.214, 24.637], [7.981, 9.413, 19.039], [7.949, 5.144, 22.821], [0.952, 7.866, 22.62], [6.197, 2.657, 24.588], [9.698, 4.028, 23.118], [6.718, 5.877, 17.198], [1.958, 0.982, 17.42], [9.637, 5.126, 17.824], [1.158, 0.67, 19.952], [0.74, 1.114, 15.491], [6.926, 2.668, 15.15], [10.121, 9.848, 17.113], [5.278, 5.592, 14.516], [3.205, 4.696, 14.533], [4.83, 7.614, 16.55], [1.103, 3.742, 18.823], [4.178, 7.976, 11.304], [6.614, 9.264, 16.504], [7.427, 4.87, 14.18], [8.548, 8.982, 15.716], [2.001, 8.225, 12.777], [2.38, 7.086, 15.238], [5.07, 1.028, 16.972], [5.139, 0.785, 14.545], [4.352, 6.493, 18.799], [6.368, 1.467, 19.934], [3.518, 2.398, 17.32]]}, "structure_after_r2SCAN": {"cell_angstrom": [10.5, 10.5, 30.0], "elements": "O Si O O O Si Si Si Si O O Si O O Si O O Si O O O Si O O O O O Si Si Si O O O O O Si O Si O Si O O O Si Si O O O Si Si O O Si O Si O O O O O O Si O O Si O O O O O O Si Hf O O Hf O Hf O Hf O O Hf O Hf O O O O O Hf Hf Hf O O Hf O O O Hf O Hf O Hf O O O O Hf Hf Hf Hf O Hf O O O Hf O O O O O Hf O Hf O O O O Hf O O O O Hf O O O O O Hf O O Ac O Ac O O O Ac Ac O O O Ac Lu O O O Ac O O Lu", "tags": "00010110100001111010110111100011010001011100000110011110100001100101011122221121112222111111222122112222111122111222211221212211111221112122221111111111111111111111", "positions_angstrom": [[9.705, 2.914, 5.437], [5.353, 4.503, 6.848], [2.316, 9.972, 5.962], [6.124, 3.543, 10.736], [0.91, 6.389, 7.778], [2.645, 8.344, 14.203], [5.526, 8.857, 10.888], [0.956, 6.766, 6.178], [2.776, 7.394, 11.466], [6.154, 0.969, 8.043], [7.594, 1.298, 5.875], [10.492, 2.656, 8.587], [0.578, 3.699, 7.492], [6.364, 8.488, 9.557], [4.851, 2.566, 11.088], [1.794, 7.352, 10.175], [9.541, 0.278, 9.852], [9.18, 1.547, 6.214], [5.002, 10.277, 10.419], [6.654, 5.392, 6.468], [1.075, 3.848, 11.937], [10.057, 0.192, 11.407], [1.204, 1.643, 8.965], [9.21, 9.67, 12.298], [9.754, 2.84, 15.894], [5.234, 1.718, 12.351], [1.402, 9.134, 14.888], [7.882, 5.614, 7.474], [3.874, 9.891, 6.498], [2.011, 6.292, 8.963], [4.103, 9.018, 14.301], [6.476, 6.072, 10.24], [5.508, 2.968, 6.331], [3.586, 3.512, 11.529], [10.183, 0.298, 5.864], [0.75, 9.684, 6.427], [4.953, 0.424, 5.796], [7.41, 7.286, 9.674], [9.308, 1.839, 7.812], [2.351, 4.456, 11.174], [8.467, 7.6, 10.874], [10.154, 1.651, 12.109], [0.666, 5.363, 5.355], [6.073, 1.426, 6.478], [3.725, 6.947, 6.661], [9.153, 5.271, 6.629], [5.13, 4.514, 8.469], [2.112, 4.813, 9.618], [10.056, 3.246, 11.615], [10.303, 4.247, 6.171], [4.221, 5.457, 6.203], [9.95, 3.296, 9.973], [0.626, 0.151, 9.335], [9.01, 0.448, 14.899], [6.326, 4.608, 9.577], [3.804, 10.355, 8.062], [8.977, 4.046, 12.425], [2.442, 7.147, 5.725], [4.506, 8.368, 6.424], [0.769, 9.697, 8.06], [0.193, 8.203, 5.961], [8.162, 8.41, 12.281], [6.59, 8.966, 12.133], [7.91, 7.113, 8.124], [4.909, 0.551, 9.012], [2.808, 5.824, 11.96], [7.689, 4.542, 8.695], [4.378, 1.951, 9.654], [3.37, 6.848, 8.257], [1.086, 10.232, 10.868], [8.3, 7.671, 13.691], [8.497, 1.761, 15.774], [1.405, 6.429, 23.873], [1.397, 2.427, 22.305], [1.405, 4.952, 22.489], [4.903, 1.175, 23.885], [8.215, 3.848, 18.64], [3.102, 9.93, 18.636], [3.155, 5.278, 24.305], [1.266, 2.388, 20.142], [1.299, 8.686, 18.696], [5.157, 9.055, 18.632], [6.652, 3.838, 22.779], [6.655, 0.027, 24.312], [1.401, 1.172, 23.885], [8.401, 10.205, 22.491], [6.932, 6.452, 19.836], [6.616, 3.717, 20.677], [3.243, 8.82, 20.515], [3.157, 3.425, 20.593], [4.98, 7.66, 20.108], [5.055, 2.38, 20.227], [8.404, 6.428, 23.876], [4.9, 7.676, 22.298], [1.403, 10.207, 22.484], [1.298, 7.933, 16.72], [3.152, 2.469, 24.26], [8.398, 2.428, 22.3], [9.848, 1.478, 19.388], [10.269, 10.104, 18.881], [6.656, 7.718, 24.253], [8.402, 1.176, 23.884], [4.904, 10.203, 22.496], [3.153, 3.836, 22.784], [9.993, 6.52, 19.738], [4.091, 1.105, 19.14], [4.954, 3.616, 18.602], [3.425, 2.111, 14.964], [6.653, 9.09, 22.781], [10.152, 9.093, 22.77], [6.667, -0.061, 17.982], [6.538, 4.977, 18.564], [1.673, 6.273, 18.095], [4.904, 6.423, 23.88], [3.147, 7.721, 24.25], [10.146, 2.472, 24.261], [8.399, 7.678, 22.29], [1.34, 7.306, 20.156], [3.036, 6.237, 20.333], [10.154, 5.283, 24.303], [4.902, 4.952, 22.49], [10.067, 6.962, 16.198], [10.154, 7.723, 24.24], [3.145, 4.933, 18.722], [4.9, 2.424, 22.3], [3.152, 9.089, 22.776], [3.424, 4.477, 16.696], [3.183, 8.627, 17.05], [10.162, 8.956, 20.661], [6.618, 8.782, 20.759], [8.392, 7.793, 20.198], [10.154, 0.028, 24.301], [6.653, 5.276, 24.304], [10.166, 3.584, 20.694], [8.127, 1.119, 17.223], [8.355, 2.575, 20.141], [3.148, 0.026, 24.304], [8.388, 9.201, 18.727], [8.403, 4.955, 22.488], [1.405, 7.677, 22.287], [6.65, 2.469, 24.254], [10.151, 3.84, 22.784], [7.174, 5.636, 16.839], [2.294, 0.737, 17.198], [10.135, 4.874, 17.648], [1.559, 0.468, 19.74], [1.057, 1.008, 15.253], [7.249, 2.5, 15.027], [10.454, 9.64, 16.887], [5.497, 5.542, 14.392], [3.444, 4.535, 14.342], [5.133, 7.396, 16.221], [1.634, 3.471, 18.487], [4.291, 7.868, 11.18], [6.904, 9.15, 16.26], [7.73, 4.863, 14.372], [8.874, 8.823, 15.577], [2.149, 8.224, 12.656], [2.603, 6.92, 15.03], [5.386, 0.904, 16.804], [5.527, 0.599, 14.395], [4.805, 6.268, 18.489], [6.784, 1.266, 19.696], [3.78, 2.253, 17.109]]}, "run_times": ["melt and quench of 2 cells with the learned potential PET-MAD, 64 runs (164 atoms): 3,224 to 7,169 s each on 4 vCPUs (AMD EPYC, Intel Xeon).", "r²SCAN relaxation, 128 runs (164 atoms): 343 to 2,541 s each on 16 vCPUs (AMD EPYC, Intel Xeon).", "HSE06 single point, 4 runs (164 atoms): 760 to 2,092 s each on 16 vCPUs (AMD EPYC, Intel Xeon)."]}